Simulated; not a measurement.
{"formula": "YNi4ZnAl2", "space_group": "R-3m", "property": "orbital make-up of the electronic states", "method": {"name": "r²SCAN, with Löwdin's projections of the states", "program": "our DFT code", "known_error": "In our tests on 61 crystals, our DFT code and VASP agreed within 0.05 eV on a centre and 1 point on a share nine times in ten, but another choice of orbitals often changes a share by 10 to 60% of itself, and typically moves a centre by 0.1 eV, or by 0.3 for an early metal's d and 0.7 for a metal's p."}, "notes": ["Our DFT code projects the states on free atoms' orbitals, made orthogonal by Löwdin's method, and our own script averages over energy, so counts and shares are approximate.", "A shell's centre is the mean energy of the middle 80% of its filled states, over all its element's atoms, and its marks are the means around their 10% and 90% points. Its count includes its share of the bonds, so a formally empty shell has one too.", "In our tests against measurement (in arXiv:1505.05245 and arXiv:2007.11150), r²SCAN put the d states of Zn and Cd 1.6 to 3.2 eV too high.", "Energies are from the Fermi level, and states are counted down to −12 eV, or −17 for Y 4d, Zn 3d and Al 3p. A shell may have gaps between its marks, so its centre is a mean and needn't be a level. Weight in a distant band can pull a mark far out, and the centre too.", "Densities of states are of both spins, and are converged to about 5%, except beside narrow peaks and in dips. Those at the Fermi level are averaged over about 0.1 eV, so beside a steep edge they take in its tail.", "The rest of the states lies in shells that aren't named, such as most elements' outer s, or in no orbital, as between the atoms. Most metals' empty p shells aren't projected on, so their neighbours' counts and shares take in part of that weight.", "The d shell of Y is wide enough to take in part of the neighbours' states, so its weight in the filled states and at the Fermi level can be too high."], "structure": {"cell": {"a": 4.019, "c": 24.376}, "sites": [["Y", "3a", 0, 0, 0], ["Ni", "6c", 0, 0, 0.1315], ["Ni", "6c", 0, 0, 0.405], ["Zn", "3b", 0, 0, 0.5], ["Al", "6c", 0, 0, 0.2374]], "relaxed_in": "r²SCAN", "starting_structure": "a calculated one from the Alexandria database"}, "values": {"filled_shells": {"Y 4d": {"electrons_per_atom": 2.1, "centre_eV": -1.93, "lower_mark_eV": -4.9, "upper_mark_eV": -0.2}, "Ni 3d": {"electrons_per_atom": 9.0, "centre_eV": -1.9, "lower_mark_eV": -3.3, "upper_mark_eV": -1.0}, "Zn 3d": {"electrons_per_atom": 9.9, "centre_eV": -7.55, "lower_mark_eV": -7.8, "upper_mark_eV": -6.7}, "Al 3p": {"electrons_per_atom": 2.6, "centre_eV": -3.38, "lower_mark_eV": -6.9, "upper_mark_eV": -0.7}}, "states_at_the_fermi_level_per_eV_per_atom": 0.53, "mean_states_per_eV_per_atom_in_ranges_from_the_fermi_level": {"−1.5 to 0 eV": 1.19, "−0.3 to 0 eV": 0.64, "0 to 0.3 eV": 0.4, "0 to 1.5 eV": 0.44}, "shares_at_the_fermi_level_percent": {"Ni 3d": 40, "Y 4d": 19, "Al 3p": 19, "the rest": 21}, "states_at_the_fermi_level_per_eV_per_atom_of_its_element": {"Y 4d": 0.82, "Ni 3d": 0.43, "Zn 3d": 0.014, "Al 3p": 0.41}}, "ground_state": {"method": "r²SCAN", "program": "our DFT code", "energy_above_hull_meV_per_atom": 90, "magnetic_order": "none"}, "notes_on_the_results": {"notes": ["Within 1.5 eV of the Fermi level the density of states, per eV and atom and averaged over about 0.1 eV, is highest (3.64) at the lower end of that range. Within 1.5 eV of the Fermi level it is lowest (0.32) at +0.30 eV."]}, "run_times": {"this_property": ["Our DFT code, r²SCAN single point with density of states (8 atoms, 10×10×10 k-mesh, 19×19×19 k-mesh for the density of states): 40 s on 16 vCPUs (Intel Xeon)."]}}